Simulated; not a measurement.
{"formula": "InN", "space_group": "P6_3mc", "property": "sound speeds, the Debye temperature, and rough estimates of the thermal conductivity", "method": {"name": "Christoffel's equation for sound, starting from the crystal as relaxed in optB88-vdW", "program": "VASP 6.6.1", "run_in": "optB88-vdW", "by_quantity": ["Debye temperature, longitudinal speed of sound, transverse speed of sound: optB88-vdW, from the elastic constants"], "in_general": "The elastic constants, from strained cells in the ground state's own method, give the speeds and the Debye temperature. Cahill's model gives the conductivity of a glass, and Slack's formula a rough one for the crystal, with no scattering calculated and the anharmonicity guessed from Poisson's ratio. In our test on 51 measured crystals, with r²SCAN's elastic constants, Slack's was typically off by a factor of 2.6, either way. The ground state's own program gives the stresses. Our own scripts fit the elastic constants to them, and apply the published formulas."}, "values": {"longitudinal_sound_speed_of_a_polycrystal_in_km/s": 5.39, "shear_sound_speed_of_a_polycrystal_in_km/s": 2.8, "Debye_mean_of_the_sound_speeds_in_km/s": 3.13, "highest_sound_speed_in_any_direction_in_km/s": 5.61, "lowest_sound_speed_in_any_direction_in_km/s": 2.62, "acoustic_impedance_of_a_polycrystal_in_MRayl": 36.1, "Debye_temperature_from_the_elastic_constants_in_K": 370, "least_lattice_thermal_conductivity_at_300_K_by_Cahill's_model_in_W/(m_K)": 0.86, "lattice_thermal_conductivity_at_300_K_by_Slack's_formula_in_W/(m_K)": null}, "structure": {"cell": {"a": 3.57, "c": 5.78}, "sites": [["In", "2b", "1/3", "2/3", 0], ["N", "2b", "1/3", "2/3", 0.3782]], "relaxed_in": "optB88-vdW", "starting_structure": "a measured one from the Crystallography Open Database"}, "notes_on_the_results": {"notes": ["Sound, from the elastic constants by VASP's optB88-vdW: in a polycrystal 5.39 km/s lengthwise and 2.80 in shear, from a bulk modulus of 125 GPa, a shear modulus of 52.5 GPa and a density of 6.71 g/cm³. Its acoustic impedance is 36.1 MRayl.", "The three waves' speeds in km/s are 5.48, 2.80 and 2.62 along a; 5.61, 2.62 and 2.62 along c. Over all directions they range from 2.62 to 5.61.", "Debye temperature: 370 K, from a mean speed of 3.13 km/s, which is over the single crystal's directions and weights the slowest waves most.", "Cahill's model gives 0.86 W/(m K) at 300 K for the conductivity that its lattice would have as a glass, which is roughly the least that it could have.", "In optB88-vdW it is a metal, whose electrons carry and scatter heat, so Slack's estimate is left out."]}, "run_times": {"this_calculation": ["The learned potential PET-OMat, finite-difference Hessian to precondition DFT's relaxation, 4 runs (4 atoms): 11 to 12 s each on 4 vCPUs (AMD EPYC), summing to 45 s.", "VASP, optB88-vdW relaxation in a fixed cell for the elastic constants, 4 runs (4 atoms, 5,733 k-points, 3 steps): 1.9 to 13 min each on 16 vCPUs, summing to 29 min.", "Together these used 7.7 vCPU-hours."]}}